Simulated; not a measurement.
{"formula": "Li5Ni4MnO10", "space_group": "P-1", "property": "relaxed structure and formation energy", "method": {"name": "r²SCAN+U (U = 2.4 eV on Ni and 1.7 eV on Mn)", "program": "dft", "known_error": "On oxides and halides with a U in our tests, it missed measured formation enthalpies by 0.03 eV per atom and volumes by 1% on average. Its competing phases and elements may have used any of our builds. Put on one zero, their energies agreed within 0.13 meV per atom in nine of ten, but about one magnetic run in fifty ended in another state."}, "notes": ["A learned potential took the relaxation's first steps, and DFT finished it. No distortion of lower symmetry was looked for, except any that an order of spins or orbitals brings, so the crystal may be unstable against one.", "The hull is built from a list of measured and predicted phases of these elements, in the same method. Most of those were relaxed by a learned potential and then loosely by DFT, which in a few left the potential's cell as it was.", "The energies of the metals with a U, and of O₂, F₂ and Cl₂, each have a shift that is fitted to measured formation enthalpies.", "A label such as Li1 counts that element's sites, in the structure's order.", "The formation energy is relative to bcc Li, Ni's fitted energy, Mn's fitted energy and O₂'s fitted energy.", "Our list of phases has no other structure of this formula, so none was compared.", "The relaxed crystal is itself among the listed phases, one from the Materials Project.", "In our tests on oxides, the gap in r²SCAN with a U missed measured ones by 0.5 eV on average, and was about as often too wide as too narrow.", "r²SCAN+U can choose the wrong magnetic order, or give one to a crystal that really has none.", "With a U, an order of the d orbitals can distort a crystal far more than it really does."], "caution": "Some of these results are doubtful; see the notes after them.", "values": {"formation_energy_eV_per_atom": -1.664, "energy_above_hull_meV_per_atom": 26, "band_gap_eV": 0.26, "density_g_per_cm3": 4.74, "volume_Å3_per_atom": 8.49, "magnetic_order": "ferromagnetic", "kind_of_order_is_decided_in_this_method": true, "net_moment_μB_per_formula_unit": 8.0, "dimensions_of_bonding": 3, "is_polar": false, "nearest_neighbours_Å": {"Ni–O": 1.87, "Mn–O": 1.9, "Li–O": 1.98}, "neighbours": {"Li1": "6 O at 2.02 to 2.16 Å [LiO₆ octahedron, angles 81 to 97°]", "Li2, Li3, Li4 and Li5": "6 O at 1.98 to 2.38 Å [LiO₆ octahedron, uneven bonds, angles 80 to 99°]", "Ni1, Ni3 and Ni4": "6 O at 1.87 to 2.12 Å [NiO₆ octahedron, uneven bonds, angles 82 to 98°]", "Ni2": "6 O at 2.02 to 2.11 Å [NiO₆ octahedron, angles 81 to 98°]", "Mn": "6 O (1 at 1.90, 3 at 1.92 and 2 at 1.93 Å) [MnO₆ octahedron, angles 82 to 97°]", "O1 and O9": "2 Mn at 1.92 to 1.93 Å, 3 Li at 2.03 to 2.31 Å and 1 Ni at 2.10 to 2.11 Å", "O2, O4 and O8": "3 Ni at 1.88 to 2.12 Å and 3 Li at 1.98 to 2.38 Å", "O3, O6 and O7": "3 Ni at 1.87 to 2.10 Å and 3 Li at 2.00 to 2.11 Å", "O5 and O10": "1 Mn at 1.90 to 1.92 Å, 2 Ni at 1.93 to 2.07 Å and 3 Li at 2.09 to 2.25 Å"}, "shortest_distances_of_other_pairs_Å": {"Li–Li": 2.75, "Ni–Ni": 2.79, "Li–Ni": 2.8, "Mn–Mn": 2.86, "Ni–Mn": 2.9, "Li–Mn": 2.91}, "lowest_mixture_of_other_formulas": [{"formula": "Li2NiO3", "space_group": "C2/m", "share_of_atoms": 0.45, "formation_energy_eV_per_atom": -1.604, "structure_is_from": "the Materials Project"}, {"formula": "Li2MnO3", "space_group": "C2/m", "share_of_atoms": 0.3, "formation_energy_eV_per_atom": -2.198, "structure_is_from": "the Materials Project"}, {"formula": "NiO", "space_group": "Fm-3m", "share_of_atoms": 0.25, "formation_energy_eV_per_atom": -1.234, "structure_is_from": "the Materials Project"}], "energy_above_that_mixture_meV_per_atom": 26}, "structure": {"cell": {"a": 5.758, "b": 7.651, "c": 9.92, "alpha": 72.09, "beta": 74.98, "gamma": 55.25}, "sites": [["Li", "2i", 0.2429, 0.4052, 0.3957], ["Li", "2i", 0.2473, 0.2077, 0.1907], ["Li", "2i", 0.2566, 0.5924, 0.6081], ["Li", "2i", 0.2574, 0.7906, 0.8091], ["Li", "2i", 0.2617, 0.0026, 0.9943], ["Ni", "2i", 0.2436, 0.596, 0.1005], ["Ni", "2i", 0.246, 0.7974, 0.2969], ["Ni", "2i", 0.2531, 0.2048, 0.7017], ["Ni", "2i", 0.2545, 0.4045, 0.8986], ["Mn", "2i", 0.2517, 0.0004, 0.4999], ["O", "2i", 0.0125, 0.9074, 0.6302], ["O", "2i", 0.0179, 0.1249, 0.8405], ["O", "2i", 0.0212, 0.499, 0.7589], ["O", "2i", 0.0234, 0.6815, 0.9554], ["O", "2i", 0.0296, 0.2739, 0.5546], ["O", "2i", 0.4741, 0.5046, 0.2409], ["O", "2i", 0.4823, 0.3166, 0.0414], ["O", "2i", 0.4851, 0.1239, 0.8445], ["O", "2i", 0.4901, 0.0914, 0.3676], ["O", "2i", 0.4976, 0.7251, 0.443]], "relaxed_in": "r²SCAN+U (U = 2.4 eV on Ni and 1.7 eV on Mn)", "before_relaxation": {"source": "a calculated one from the Materials Project", "space_group": "P-1", "cell": {"a": 2.908, "b": 6.519, "c": 9.733, "alpha": 78.63, "beta": 88.49, "gamma": 77.39}, "sites": [["Li", "1a", 0, 0, 0], ["Li", "2i", 0.2015, 0.5931, 0.6027], ["Li", "2i", 0.3984, 0.2051, 0.1934], ["Ni", "2i", 0.1073, 0.795, 0.2972], ["Ni", "2i", 0.2874, 0.4037, 0.9005], ["Mn", "1f", 0.5, 0, 0.5], ["O", "2i", 0.0327, 0.9109, 0.6337], ["O", "2i", 0.1402, 0.6792, 0.9565], ["O", "2i", 0.2867, 0.5041, 0.2394], ["O", "2i", 0.3634, 0.2778, 0.5524], ["O", "2i", 0.4254, 0.1238, 0.8478]]}}, "notes_on_the_results": {"notes": ["The crystal's relaxation began in space group P-1 with 20 atoms in the primitive cell, and didn't keep that symmetry.", "Through their 6 O, Li1 and Li3 each share edges with 6 Li, 4 Ni and 2 Mn, and corners with 5 Ni and 1 Mn. Through their 6 O, Li2 and Li4 each share edges with 6 Li, 5 Ni and 1 Mn, and corners with 4 Ni and 2 Mn. Through its 6 O, Li5 shares edges with 6 Li and 6 Ni, and corners with 6 Ni. Through their 6 O, Ni1 and Ni4 each share edges with 6 Li and 6 Ni, and corners with 6 Li. Through their 6 O, Ni2 and Ni3 each share edges with 6 Li, 4 Ni and 2 Mn, and corners with 6 Li. Through its 6 O, Mn shares edges with 6 Li, 4 Ni and 2 Mn, and corners with 6 Li.", "Occupations of the d shells' natural orbitals, out of 1 for each spin, with U = 1.7 eV on Mn and 2.4 eV on Ni: Ni3, majority 1.00 × 2, 0.99 × 2, 0.63 and minority 1.00 × 3, 0.34, 0.24; Ni2, majority 1.00 × 2, 0.99 × 3 and minority 1.00, 0.99 × 2, 0.16 × 2; Ni1, majority 1.00 × 2, 0.99 × 2, 0.59 and minority 1.00 × 3, 0.36, 0.24; Ni4, majority 1.00 × 3, 0.99, 0.59 and minority 1.00 × 3, 0.37, 0.24. Other sites are left out.", "The electrons with a U may settle in several states, and this is the lowest that a search found in this cell. The orbitals with a U have less symmetry than the starting structure, and the atoms were free to follow.", "Whether the band gap is direct is left open, since the calculated cell is nearly 10 copies of a smaller one, whose bands it folds together."]}, "run_times": {"relaxation_and_ground_state": ["The learned potential PET-OMat, first guess at the structure, which DFT may not use (20 atoms): 10 s on 4 vCPUs (AMD EPYC).", "r²SCAN+U single point, 79 runs: from 9 s (20 atoms, 180 k-points, spin-polarised, light settings) to 15 min (80 atoms, 384 k-points, spin-polarised) on 16 vCPUs, summing to 77 min.", "r²SCAN+U search for the lowest filling of the orbitals, 2 runs (20 atoms, 20 k-points, spin-polarised, light settings): 2.2 to 2.4 min each on 4 vCPUs (Intel Xeon).", "r²SCAN+U search for the lowest filling of the orbitals (80 atoms, 6 k-points, spin-polarised, light settings): 50 s on 16 vCPUs (Intel Xeon).", "r²SCAN+U relaxation, 12 runs (spin-polarised): from 67 s (20 atoms, 256 k-points, 11 steps) to 9.8 min (20 atoms, 1,536 k-points, 2 steps) on 16 vCPUs, summing to 69 min.", "r²SCAN+U relaxation, 3 runs (80 atoms, 384 k-points, spin-polarised): from 16 min (2 steps) to 33 min (8 steps) on 32 vCPUs (Intel Xeon), summing to 75 min.", "r²SCAN+U single point with band energies, 3 runs (40 atoms, 128 k-points, spin-polarised): from 1.9 min (bands at 15 k-points) to 3.6 min (bands at 251 k-points) on 16 vCPUs (Intel Xeon), summing to 7.5 min.", "Together these used 82 vCPU-hours."]}}